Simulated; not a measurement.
{"formula": "CuMgMn3O8", "space_group": "C2/m", "property": "Bader charges", "method": {"name": "r²SCAN+U (U = 3 eV on Cu and 1.7 eV on Mn), with Bader's analysis of the density", "program": "our DFT code", "known_error": "In our tests on over 100 crystals, our DFT code's and VASP's mean charges of an element differed by 0.01 e in the median, and by about 0.3 e at most, in perchlorates, where our DFT code's match a calculation with all the electrons."}, "notes": ["Sites are numbered by element in the order of the structure's list, and are given only where an element's atoms differ by 0.05 e or more.", "A Bader charge is not an oxidation state: in a salt it's usually smaller, and in an alloy it also counts how the atoms share the space.", "Our own script averages the atoms' charges, and gives any maximum of the density on a bond between two like atoms of a non-metal or metalloid to those atoms.", "The remaining notes are on the crystal's structure and ground state.", "In our tests on ten oxides and oxychlorides of divalent Cu, the gap in r²SCAN with a U missed measured ones by 0.4 eV on average, and was from 1.0 too narrow to 0.4 too wide.", "r²SCAN+U can choose the wrong magnetic order, or give one to a crystal that really has none.", "Where Cu is beyond divalent, the gap and the moments can be false: r²SCAN with a U gave both to LaCuO₃, whose films are paramagnetic metals (Wang et al., arXiv:2504.07369, 2025)."], "caution": "The crystal's structure or ground state is in some doubt; see the notes after the results.", "values": {"mean_charges_e": {"Cu": 1.35, "Mg": 1.77, "Mn": 1.94, "O": -1.12}, "charges_of_unlike_sites_e": {"Mn1": 1.86, "Mn2": 1.98, "O1": -0.98, "O2": -1.19, "O3": -1.15}, "mean_basin_volumes_Å3": {"Cu": 7.8, "Mg": 4.7, "Mn": 7.2, "O": 13.3}}, "structure": {"cell": {"a": 10.254, "b": 5.716, "c": 5.674, "beta": 122.14}, "sites": [["Cu", "2a", 0, 0, 0], ["Mg", "2b", 0, 0.5, 0], ["Mn", "2c", 0, 0, 0.5], ["Mn", "4e", 0.25, 0.25, 0], ["O", "4i", 0.2322, 0, 0.2027], ["O", "4i", 0.2648, 0, 0.7956], ["O", "8j", 0.0298, 0.2321, 0.7756]], "relaxed_in": "r²SCAN+U (U = 3 eV on Cu and 1.7 eV on Mn)", "starting_structure": "a calculated one from the Materials Project"}, "ground_state": {"method": "r²SCAN+U", "program": "our DFT code", "energy_above_hull_meV_per_atom": 113, "magnetic_order": "ferrimagnetic"}, "notes_on_the_results": {"notes": ["The remaining notes are on the crystal's structure and ground state.", "Another structure of this formula, one from the Materials Project in space group C2/m too but with its atoms arranged differently, lies 56 meV per atom below the crystal."]}, "run_times": {"this_property": ["Our DFT code, r²SCAN+U single point with Bader charges (13 atoms, 300 k-points, spin-polarised): 74 s on 16 vCPUs (AMD EPYC)."]}}